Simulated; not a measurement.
{"formula": "C16H28N2O5", "space_group": "P1", "property": "relaxed structure and formation energy", "method": {"name": "r²SCAN+rVV10", "program": "dft", "known_error": "On molecular and organic crystals with hydrogen in our tests, none with a Hubbard U, it put 14 formation energies 0.1 eV per atom below their measured enthalpies, and made volumes 5% too small, on average. Its competing phases and elements may have used any of our builds. Put on one zero, their energies agreed within 0.13 meV per atom in nine of ten, but about one magnetic run in fifty ended in another state."}, "notes": ["The hull is built from a list of measured and predicted phases of these elements, in the same method. Most of those were relaxed by a learned potential and then loosely by DFT, which in a few left the potential's cell as it was.", "The formation energy leaves out zero-point energy, which matters with so much hydrogen.", "The cohesive energy is relative to free atoms, and not to free molecules.", "An organic compound can lie far above the hull and still keep, since its bonds change only over high barriers.", "The groups are judged by their atoms' distances, and leave out bonds to metals.", "A label such as C1 counts that element's sites, in the structure's order.", "The formation energy is relative to graphite, H₂ molecules, O₂ molecules and N₂ molecules.", "Our list of phases has no other structure of this formula, so none was compared.", "In a crystal of molecules, the gap in r²SCAN+rVV10 was typically 35 to 45% narrower than by G₀W₀ in our tests."], "caution": "Some of these results are doubtful; see the notes after them.", "structure": {"cell": {"a": 5.783, "b": 7.503, "c": 9.835, "alpha": 99.48, "beta": 95.38, "gamma": 89.94}, "sites": [["C", "1a", 0, 0, 0], ["C", "1a", -0.0171, 0.4532, 0.0973], ["C", "1a", -0.0106, 0.4293, 0.2286], ["C", "1a", 0.0449, 0.6898, 0.8948], ["C", "1a", 0.0903, 0.1484, 0.651], ["C", "1a", 0.1284, 0.4956, 0.8935], ["C", "1a", 0.2893, 0.82, 0.11], ["C", "1a", 0.3414, 0.4687, 0.8121], ["C", "1a", 0.4009, 0.9566, 0.7376], ["C", "1a", 0.4387, 0.2767, 0.8046], ["C", "1a", 0.5568, 0.5304, 0.4935], ["C", "1a", 0.5596, 0.3225, 0.4741], ["C", "1a", 0.7718, 0.7745, 0.3998], ["C", "1a", 0.7072, 0.2626, 0.3514], ["C", "1a", 0.7729, 0.5828, 0.4303], ["C", "1a", 0.7724, 0.4376, 0.2998], ["H", "1a", -0.0162, 0.4123, 0.8371], ["H", "1a", 0.0653, 0.2829, 0.6248], ["H", "1a", 0.13, 0.098, 0.9836], ["H", "1a", 0.0973, 0.0543, 0.5542], ["H", "1a", 0.1517, 0.4002, 0.2853], ["H", "1a", 0.2196, 0.861, 0.2098], ["H", "1a", 0.2835, 0.4907, 0.7066], ["H", "1a", 0.2663, 0.8574, 0.6924], ["H", "1a", 0.4242, 0.9176, 0.0992], ["H", "1a", 0.3655, 0.6877, 0.1052], ["H", "1a", 0.456, 0.9366, 0.8429], ["H", "1a", 0.3835, 0.2655, 0.4543], ["H", "1a", 0.4012, 0.5773, 0.4387], ["H", "1a", 0.5523, 0.9364, 0.6783], ["H", "1a", 0.5596, 0.5959, 0.6014], ["H", "1a", 0.6374, 0.6042, 0.8208], ["H", "1a", 0.6212, 0.7964, 0.3291], ["H", "1a", 0.6385, 0.2768, 0.5674], ["H", "1a", 0.6285, 0.4707, 0.2276], ["H", "1a", 0.6142, 0.1681, 0.2679], ["H", "1a", 0.7661, 0.8717, 0.4951], ["H", "1a", 0.857, 0.9938, 0.9198], ["H", "1a", 0.8211, 0.4761, 0.0374], ["H", "1a", 0.929, 0.8009, 0.3523], ["H", "1a", 0.8651, 0.1958, 0.3853], ["H", "1a", 0.938, 0.0456, 0.1013], ["H", "1a", 0.951, 0.6143, 0.6125], ["H", "1a", 0.9414, 0.1116, 0.7022], ["O", "1a", 0.1763, 0.4423, 0.0253], ["O", "1a", 0.5079, 0.5987, 0.8766], ["O", "1a", 0.6345, 0.2544, 0.8595], ["O", "1a", 0.9121, 0.7141, 0.7915], ["O", "1a", 0.9768, 0.555, 0.5193], ["N", "1a", 0.1043, 0.8232, -0.0005], ["N", "1a", 0.3067, 0.1364, 0.7366]], "relaxed_in": "r²SCAN+rVV10", "before_relaxation": {"source": "a measured one from the Crystallography Open Database", "space_group": "P1", "cell": {"a": 6.095, "b": 7.659, "c": 10.042, "alpha": 101.89, "beta": 93.06, "gamma": 94.15}, "sites": [["C", "1a", 0, 0, 0], ["C", "1a", 0.0048, 0.4592, 0.1007], ["C", "1a", 0.0112, 0.4523, 0.2283], ["C", "1a", 0.0598, 0.6965, 0.8992], ["C", "1a", 0.1191, 0.1536, 0.6554], ["C", "1a", 0.1418, 0.5127, 0.8989], ["C", "1a", 0.2773, 0.8498, 0.1121], ["C", "1a", 0.3406, 0.4902, 0.8138], ["C", "1a", 0.4189, 0.9919, 0.7334], ["C", "1a", 0.4386, 0.3111, 0.8053], ["C", "1a", 0.5998, 0.4983, 0.4945], ["C", "1a", 0.605, 0.2947, 0.4578], ["C", "1a", 0.7623, 0.757, 0.4047], ["C", "1a", 0.7684, 0.258, 0.3479], ["C", "1a", 0.7895, 0.5756, 0.4297], ["C", "1a", 0.8074, 0.4338, 0.3], ["H", "1a", 0.0247, 0.4234, 0.852], ["H", "1a", 0.0961, 0.2712, 0.6409], ["H", "1a", 0.0976, 0.0808, 0.9647], ["H", "1a", 0.1275, 0.0734, 0.5691], ["H", "1a", 0.1474, 0.4591, 0.2764], ["H", "1a", 0.2104, 0.8474, 0.1962], ["H", "1a", 0.2956, 0.5015, 0.721], ["H", "1a", 0.318, 0.8957, 0.6835], ["H", "1a", 0.3665, 0.9607, 0.1209], ["H", "1a", 0.368, 0.7517, 0.0915], ["H", "1a", 0.4477, 0.9751, 0.8246], ["H", "1a", 0.4599, 0.2376, 0.4236], ["H", "1a", 0.4615, 0.5331, 0.46], ["H", "1a", 0.5544, 0.9933, 0.689], ["H", "1a", 0.6151, 0.5408, 0.5927], ["H", "1a", 0.6191, 0.61, 0.839], ["H", "1a", 0.6301, 0.754, 0.3476], ["H", "1a", 0.6528, 0.2496, 0.5371], ["H", "1a", 0.6824, 0.4413, 0.2364], ["H", "1a", 0.7078, 0.1627, 0.2729], ["H", "1a", 0.7524, 0.8389, 0.49], ["H", "1a", 0.8654, 0.9728, 0.9429], ["H", "1a", 0.8675, 0.4554, 0.0546], ["H", "1a", 0.8869, 0.7956, 0.3602], ["H", "1a", 0.9052, 0.2237, 0.3848], ["H", "1a", 0.9682, 0.055, 0.091], ["H", "1a", 0.9677, 0.6133, 0.5925], ["H", "1a", 0.9986, 0.1116, 0.7016], ["O", "1a", 0.1914, 0.4719, 0.0286], ["O", "1a", 0.5002, 0.6317, 0.8704], ["O", "1a", 0.6223, 0.3079, 0.8588], ["O", "1a", 0.9403, 0.7067, 0.7975], ["O", "1a", 0.9896, 0.5783, 0.5118], ["N", "1a", 0.1054, 0.8341, 0.0023], ["N", "1a", 0.323, 0.1607, 0.7379]]}}, "values": {"formation_energy_eV_per_atom": -0.286, "energy_above_hull_meV_per_atom": 164, "cohesive_energy_eV_per_atom": 4.45, "band_gap_eV": 4.09, "gap_is_direct": false, "least_direct_gap_eV": 4.12, "density_g_per_cm3": 1.3, "volume_Å3_per_atom": 8.22, "magnetic_order": "none", "covalent_groups_of_non_metals_per_formula_unit": {"C16H28N2O5": 1}, "dimensions_of_bonding": 0, "is_polar": true, "nearest_neighbours_Å": {"H–O": 0.97, "C–H": 1.08, "C–O": 1.23, "C–N": 1.33}, "neighbours": {"C1, C5, C7 and C9": "3 H at 1.08 to 1.09 Å and 1 N at 1.45 to 1.46 Å", "C2": "1 H at 1.09 Å, 1 C at 1.33 Å and 1 O at 1.37 Å (C–C–O 123°)", "C3": "1 H at 1.09 Å and 2 C at 1.33 and 1.49 Å (C–C–C 120°)", "C4 and C10": "1 O at 1.23 to 1.25 Å, 1 N at 1.33 to 1.35 Å (O–C–N 121 to 122°) and 1 C at 1.53 to 1.54 Å", "C6 and C8": "1 H at 1.09 to 1.10 Å, 1 O at 1.40 to 1.42 Å and 2 C at 1.53 to 1.54 Å", "C11, C12 and C14": "2 H at 1.09 Å (107° apart) and 2 C at 1.53 to 1.55 Å (C–C–C 105 to 106°)", "C13": "3 H at 1.09 Å and 1 C at 1.52 Å", "C15": "1 O at 1.44 Å and 3 C (1 at 1.52, 1 at 1.53 and 1 at 1.54 Å)", "C16": "1 H at 1.10 Å and 3 C (1 at 1.49 and 2 at 1.54 Å)", "H1, H2, H3, H4, H5, H6, H7, H8, H9, H10, H11, H12, H13, H14, H15, H17, H18, H19, H20, H21, H22, H23, H24, H25, H26 and H28": "1 C at 1.08 to 1.10 Å", "H16 and H27": "1 O at 0.97 to 0.98 Å, facing 1 O at 1.83 to 1.86 Å (O–H···O 150 to 176°)", "O1": "2 C at 1.37 and 1.42 Å (112° apart)", "O2 and O5": "1 H at 0.97 to 0.98 Å and 1 C at 1.40 to 1.44 Å", "O3 and O4": "1 C at 1.23 to 1.25 Å", "N1 and N2": "3 C at 1.33 to 1.46 Å"}, "lowest_mixture_of_other_formulas": [{"formula": "CH4", "space_group": "I-43m", "share_of_atoms": 0.294, "formation_energy_eV_per_atom": -0.258, "structure_is_from": "the Materials Project"}, {"formula": "NH3·H2O", "space_group": "Pbca", "share_of_atoms": 0.275, "formation_energy_eV_per_atom": -0.675}, {"formula": "C", "share_of_atoms": 0.255}, {"formula": "H2O", "space_group": "R-3", "share_of_atoms": 0.176, "formation_energy_eV_per_atom": -1.067, "structure_is_from": "the Materials Project"}], "energy_above_that_mixture_meV_per_atom": 164}, "measured": ["Measured at an unlisted temperature: a = 6.095 Å, b = 7.659 Å, c = 10.042 Å, α = 101.89°, β = 93.06° and γ = 94.15° (Journal of the American Chemical Society, 1997; COD 4116933). The relaxed volume is 8.2% smaller. In the measured cell, the relaxed fractional coordinates put the farthest atom 0.59 Å from its measured place."], "notes_on_the_results": {"notes": ["DFT reaches this structure both by itself and after a learned potential has taken the relaxation's first steps. No distortion of lower symmetry was looked for, except any that an order of spins or orbitals brings, so the crystal may be unstable against one.", "The crystal's relaxation moved far from the starting structure.", "Its volume ends 8% smaller than in the measured structure from which it began. The calculation leaves out thermal and zero-point expansion.", "The strongest bonds, judged by their lengths, form separate C₁₆H₂₈O₅N₂ groups, and the shortest contact between those is H–O at 1.83 Å. Between atoms other than H it is O–O at 2.74 Å.", "No moments survive from a start with parallel spins.", "The band gap is indirect, from the zone-boundary point k = (0.5, −0.5, 0) to the zone-boundary point k = (0.5, 0, −0.5). The least direct gap lies at the zone-boundary point k = (0.5, 0, −0.5). Here k is in the reciprocal axes of the conventional cell."]}, "run_times": {"relaxation_and_ground_state": ["The learned potential PET-MAD, first guess at the structure, which DFT may not use (51 atoms): 63 s on 4 vCPUs (AMD EPYC).", "r²SCAN+rVV10 single point, 2 runs (51 atoms, 24 k-points, spin-polarised): 18 to 25 s each on 16 vCPUs (AMD EPYC).", "r²SCAN+rVV10 relaxation, 5 runs (51 atoms): from 13 s (24 k-points, 2 steps) to 42 s (24 k-points, 16 steps) on 16 vCPUs (AMD EPYC), summing to 2.3 min.", "r²SCAN+rVV10 single point with band energies, 2 runs (51 atoms, 24 k-points): 27 s (bands at 54 k-points) and 47 s (bands at 115 k-points) on 16 vCPUs (AMD EPYC).", "Together these used 72 vCPU-minutes."]}}